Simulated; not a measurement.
{"material": "amorphous SiO₂/largely crystalline HfO₂ with an oxide layer of 75% Al and 25% Hg", "family": "dipole layers between amorphous silica and largely crystalline hafnia", "design": {"dopant": "Al", "codopant": "Hg", "share": 25}, "added_cations_1e14_per_cm2": {"Al": 5.44, "Hg": 1.81}, "method": "Learned potentials made this structure. NEP89 quenched the two films, and PET-MAD relaxed them, and then, with every mass set to 25 u, melted the middle of the stack at 5000 K, held it at 3200 K for 4.5 ps, cooled it to 1400 K in 9 ps and then to 100 K, and relaxed it. r²SCAN at 500 eV (PAW, Γ point, dipole correction) then relaxed it for up to 12 steps, towards 0.12 eV/Å. Atoms tagged 0 stayed where the potentials put them, and those tagged 2 moved as one body. The undoped stacks' and crystalline oxides' values were calculated beforehand in the DFT code, with the same PAW files. A threshold shift is the vacuum step of a blank, which is the same stack with a layer of HfO₂, less this stack's.", "check_against_measurements": "This method missed its check: for six elements, differences between mean shifts were 0.32 V off, where 0.25 was allowed and predicting no change gives 0.44. That supports a large change's direction, and not its size. The other quantities are unchecked. Measured with Al alone, in other stacks: +40 mV for each 10¹⁴/cm² (Suarez-Segovia et al., IEEE Electron Device Letters), and +0.12 V for 0.56 nm of its oxide (Zheng et al., IEEE Transactions on Electron Devices, 2022). No measured shift was compared for Hg.", "limits": "There is no silicon channel, gate metal or fixed charge, and the layer was put at the interface by hand. The potentials have no explicit long-range electrostatics. PET-MAD's energies favour large dipoles more than r²SCAN's do, so it probably exaggerates differences between layers. The slab's free faces can set its gap. The melt's height is fixed by an assumed volume for each oxide, which the added thickness mostly repeats.", "note": "This is one small glass. Its step scatters from glass to glass by 0.6 to 1.2 V, depending on the layer, so only the mean of many is a prediction. A state's shares are as the DFT code divides it among the atoms, and another division would give other shares.", "zero_of_the_shifts": "The blank only adds HfO₂ to HfO₂, which should shift nothing, yet its vacuum step lies 0.26 ± 0.05 V from that of the stack with no layer, for an unknown cause. So the zero of these shifts is unsure by about that much, and those from the blank were mostly more negative than the measured ones.", "threshold_shift_of_all_cells_V": {"mean": -0.363, "standard_error": 0.088, "cells": 101, "mean_from_the_stack_with_no_layer": -0.082}, "r2SCAN": {"vacuum_step_hafnia_less_silica_eV": -0.209, "slab_gap_eV": 2.826, "highest_filled_state_shares": {"O": 0.95, "Si": 0.0, "Hf": 0.05, "Hg": 0.0, "Al": 0.0}, "lowest_empty_state_shares": {"O": 0.54, "Si": 0.04, "Hf": 0.03, "Hg": 0.36, "Al": 0.02}, "threshold_shift_V": -1.316, "largest_force_left_eV_per_angstrom": 0.105, "dopants": {"Al": {"effective_coordination_number": 4.17, "oxygen_bond_angstrom": 1.782, "share_of_its_oxygens_on_Si": 0.25, "share_of_its_oxygens_on_Hf": 0.7}, "Hg": {"effective_coordination_number": 2.22, "oxygen_bond_angstrom": 2.061, "share_of_its_oxygens_on_Si": 0.5, "share_of_its_oxygens_on_Hf": 0.5}}, "Si_O_Si_bridges": 44, "oxygens_on_one_Si": 8, "O_O_bonds": 0}, "structure_from_the_learned_potentials": {"cell_angstrom": [10.5, 10.5, 29.0], "elements": "O Si Si O O O Si O O O O Si O Si Si O Si Si O O O Si Si O O O O O O O O O Si O O O Si Si O O O Si O O O O Si O Si O Si O O O O Si O O Si Si O O Si Si O O Si O Si O O O Hf O O Hf O O Hf O O O Hf Hf Hf O O Hf O O Hf O O Hf O O O Hf O O O O O O Hf Hf O O O O O O O O O O O Hf Hf O O O O O O Hf Hf O O Hf O O Hf Hf Hf O O O O Hf O Hf Hf Hf Hg Al O O O Al O Al Al Hg O O Al Al O O O O O", "tags": "1101111001111010111110111011011110010100000000110000011001111100100100001221221122211221221112221111111221112112122212211121221222112222211112211111111111111111111", "positions_angstrom": [[1.445, 2.519, 9.829], [1.664, 7.973, 9.631], [0.545, 3.571, 9.043], [0.823, 5.042, 14.422], [0.0, 4.616, 10.163], [7.896, 2.92, 12.103], [3.836, 3.328, 13.17], [4.433, 6.752, 5.456], [5.133, 9.379, 5.952], [9.605, 9.578, 11.047], [4.848, 5.536, 9.689], [10.017, 6.034, 10.751], [8.905, 4.076, 14.491], [8.955, 9.348, 7.092], [4.926, 0.616, 13.423], [5.259, 4.156, 5.512], [9.154, 1.947, 11.852], [9.523, 9.688, 12.714], [0.38, 9.64, 13.577], [6.09, 1.964, 10.084], [9.067, 6.394, 14.871], [8.358, 6.497, 8.346], [3.285, 10.124, 11.337], [5.232, 3.581, 12.309], [3.687, 4.31, 14.42], [4.256, 7.725, 7.893], [8.679, 6.48, 9.939], [0.448, 7.315, 10.482], [6.817, 6.023, 8.27], [4.526, 10.362, 10.35], [8.949, 0.732, 12.912], [8.432, 8.656, 13.246], [5.852, 0.416, 9.649], [9.848, 2.943, 8.069], [9.446, 10.3, 8.307], [4.029, 9.889, 12.766], [4.066, 5.213, 5.89], [1.631, 2.331, 11.435], [5.896, 3.523, 7.922], [5.955, 1.586, 5.997], [10.474, 4.151, 5.779], [6.244, 3.152, 6.376], [1.408, 8.662, 8.13], [2.59, 8.597, 5.889], [10.284, 9.016, 6.167], [8.441, 7.936, 7.666], [6.354, 2.588, 11.576], [0.157, 2.52, 12.158], [6.064, 0.06, 6.61], [7.864, 3.404, 6.19], [1.165, 8.214, 6.596], [2.559, 4.74, 5.442], [1.379, 4.453, 7.946], [7.265, 10.112, 9.872], [2.258, 0.861, 11.542], [1.242, 4.994, 6.394], [0.971, 6.608, 6.425], [2.523, 6.618, 9.457], [9.838, 5.325, 13.9], [8.871, 10.428, 9.849], [2.405, 8.957, 10.662], [6.84, 4.312, 10.411], [9.262, 3.897, 6.854], [3.867, 6.323, 8.683], [2.59, 3.442, 12.108], [5.434, 0.229, 8.11], [4.122, 8.143, 6.295], [9.119, 1.468, 10.308], [6.134, 4.733, 8.984], [9.126, 5.378, 7.496], [7.634, 10.082, 6.453], [3.843, 5.244, 7.489], [3.703, 2.15, 18.062], [5.532, 7.654, 21.741], [5.531, 10.378, 21.547], [0.346, 1.945, 17.992], [9.032, 7.654, 21.739], [7.284, 5.168, 23.502], [2.214, 4.769, 15.794], [0.258, 0.96, 19.834], [9.034, 10.377, 21.548], [0.281, 2.727, 23.552], [9.032, 3.875, 23.129], [9.092, 4.964, 19.447], [7.4, 2.428, 18.228], [3.781, 5.168, 23.502], [9.03, 2.403, 21.739], [0.357, 7.484, 17.954], [3.781, 7.976, 23.554], [7.282, 2.726, 23.558], [9.059, 10.041, 19.373], [0.443, 8.963, 19.432], [3.841, 1.809, 13.695], [9.033, 9.124, 23.131], [0.282, 7.976, 23.554], [0.283, 10.419, 23.505], [9.13, 8.588, 17.886], [1.966, 4.927, 19.441], [7.176, 1.02, 19.804], [2.524, 8.215, 17.989], [5.376, 7.097, 17.891], [9.174, 6.05, 17.593], [6.048, 1.174, 12.411], [0.281, 5.169, 23.502], [2.033, 3.874, 23.129], [5.433, 6.635, 15.772], [2.152, 3.057, 16.861], [4.52, 8.424, 15.85], [7.282, 10.417, 23.505], [3.437, 6.28, 19.874], [7.673, 6.425, 19.78], [9.034, 5.128, 21.545], [4.76, 0.168, 17.613], [2.033, 10.377, 21.548], [5.533, 5.128, 21.546], [5.533, 2.403, 21.742], [7.107, 9.046, 19.206], [5.533, 3.875, 23.129], [7.282, 6.539, 22.029], [7.1, 7.932, 15.986], [3.312, 3.56, 19.294], [0.274, 6.295, 19.835], [2.033, 2.403, 21.74], [8.992, 1.003, 17.996], [3.782, 2.727, 23.555], [3.782, 1.288, 22.03], [7.438, 7.383, 18.027], [7.283, 7.976, 23.556], [2.031, 5.128, 21.546], [2.032, 9.124, 23.13], [2.701, 9.948, 15.564], [4.007, 8.952, 19.819], [0.281, 6.538, 22.028], [5.533, 9.125, 23.131], [0.281, 1.288, 22.029], [2.032, 7.655, 21.738], [3.782, 10.418, 23.506], [0.276, 3.644, 19.144], [5.568, 2.659, 17.602], [2.183, 9.974, 19.503], [3.829, 1.034, 19.886], [7.281, 1.289, 22.031], [3.782, 6.539, 22.028], [5.518, 10.26, 19.467], [6.575, 5.674, 12.027], [4.464, 10.13, 15.977], [1.496, 5.692, 17.547], [8.868, 3.442, 17.12], [2.032, 0.792, 18.025], [0.962, 9.886, 15.219], [9.7, 5.766, 12.339], [7.822, 7.608, 14.434], [3.966, 7.502, 18.822], [9.692, 2.194, 14.941], [0.248, 0.828, 15.986], [6.389, 6.673, 13.823], [2.75, 8.161, 16.172], [8.494, 4.974, 16.214], [7.646, 3.677, 19.615], [3.321, 6.428, 15.853], [5.563, 0.267, 14.832], [6.821, 5.36, 16.487], [0.9, 8.249, 16.059]]}, "structure_after_r2SCAN": {"cell_angstrom": [10.5, 10.5, 29.0], "elements": "O Si Si O O O Si O O O O Si O Si Si O Si Si O O O Si Si O O O O O O O O O Si O O O Si Si O O O Si O O O O Si O Si O Si O O O O Si O O Si Si O O Si Si O O Si O Si O O O Hf O O Hf O O Hf O O O Hf Hf Hf O O Hf O O Hf O O Hf O O O Hf O O O O O O Hf Hf O O O O O O O O O O O Hf Hf O O O O O O Hf Hf O O Hf O O Hf Hf Hf O O O O Hf O Hf Hf Hf Hg Al O O O Al O Al Al Hg O O Al Al O O O O O", "tags": "1101111001111010111110111011011110010100000000110000011001111100100100001221221122211221221112221111111221112112122212211121221222112222211112211111111111111111111", "positions_angstrom": [[1.467, 2.528, 9.819], [1.659, 7.959, 9.622], [0.545, 3.571, 9.043], [0.875, 4.95, 14.294], [-0.002, 4.605, 10.154], [7.929, 2.852, 12.079], [3.925, 3.3, 13.111], [4.433, 6.752, 5.456], [5.133, 9.379, 5.952], [9.571, 9.479, 10.988], [4.849, 5.53, 9.687], [10.017, 6.022, 10.736], [9.006, 3.913, 14.403], [8.955, 9.348, 7.092], [4.952, 0.548, 13.386], [5.259, 4.156, 5.512], [9.189, 1.88, 11.836], [9.511, 9.57, 12.651], [0.403, 9.459, 13.435], [6.149, 1.923, 10.062], [9.017, 6.237, 14.787], [8.358, 6.497, 8.346], [3.266, 10.113, 11.314], [5.282, 3.507, 12.208], [3.852, 4.34, 14.326], [4.256, 7.725, 7.893], [8.69, 6.489, 9.928], [0.461, 7.29, 10.481], [6.817, 6.023, 8.27], [4.498, 10.392, 10.327], [9.001, 0.639, 12.861], [8.406, 8.573, 13.217], [5.853, 0.386, 9.645], [9.848, 2.943, 8.069], [9.446, 10.3, 8.307], [4.021, 9.858, 12.723], [4.066, 5.213, 5.89], [1.648, 2.32, 11.422], [5.896, 3.523, 7.922], [5.955, 1.586, 5.997], [10.474, 4.151, 5.779], [6.244, 3.152, 6.376], [1.408, 8.662, 8.13], [2.59, 8.597, 5.889], [10.284, 9.016, 6.167], [8.441, 7.936, 7.666], [6.405, 2.49, 11.566], [0.173, 2.497, 12.135], [6.064, 0.06, 6.61], [7.864, 3.404, 6.19], [1.165, 8.214, 6.596], [2.559, 4.74, 5.442], [1.379, 4.453, 7.946], [7.248, 10.057, 9.857], [2.238, 0.84, 11.533], [1.242, 4.994, 6.394], [0.971, 6.608, 6.425], [2.518, 6.605, 9.442], [9.871, 5.231, 13.841], [8.852, 10.381, 9.836], [2.406, 8.941, 10.641], [6.92, 4.29, 10.337], [9.262, 3.897, 6.854], [3.867, 6.323, 8.683], [2.634, 3.404, 12.102], [5.434, 0.229, 8.11], [4.122, 8.143, 6.295], [9.138, 1.411, 10.295], [6.134, 4.733, 8.984], [9.126, 5.378, 7.496], [7.634, 10.082, 6.453], [3.843, 5.244, 7.489], [3.65, 1.757, 17.848], [5.474, 7.256, 21.539], [5.473, 9.979, 21.345], [0.282, 1.562, 17.863], [8.973, 7.256, 21.537], [7.225, 4.77, 23.3], [2.201, 4.505, 15.697], [0.189, 0.583, 19.657], [8.976, 9.979, 21.346], [0.223, 2.329, 23.35], [8.974, 3.477, 22.927], [8.997, 4.583, 19.256], [7.327, 2.052, 18.046], [3.723, 4.77, 23.3], [8.972, 2.005, 21.537], [0.275, 7.145, 17.789], [3.723, 7.578, 23.352], [7.223, 2.328, 23.356], [8.984, 9.674, 19.191], [0.372, 8.608, 19.25], [3.929, 1.791, 13.672], [8.975, 8.726, 22.929], [0.224, 7.578, 23.352], [0.224, 10.021, 23.303], [9.062, 8.247, 17.683], [1.888, 4.547, 19.264], [7.11, 0.627, 19.598], [2.452, 7.904, 17.824], [5.295, 6.892, 17.657], [9.106, 5.719, 17.427], [6.1, 1.083, 12.387], [0.222, 4.771, 23.3], [1.974, 3.476, 22.927], [5.337, 6.312, 15.561], [2.186, 2.713, 16.578], [4.409, 8.088, 15.381], [7.223, 10.019, 23.302], [3.375, 5.881, 19.637], [7.579, 6.024, 19.576], [8.975, 4.73, 21.343], [4.704, -0.288, 17.435], [1.974, 9.979, 21.345], [5.474, 4.73, 21.344], [5.474, 2.005, 21.54], [7.077, 8.653, 19.086], [5.474, 3.477, 22.927], [7.223, 6.141, 21.827], [6.982, 7.707, 15.869], [3.203, 3.156, 19.066], [0.202, 5.93, 19.64], [1.974, 2.004, 21.538], [8.939, 0.649, 17.813], [3.724, 2.329, 23.353], [3.723, 0.89, 21.828], [7.36, 7.043, 17.848], [7.224, 7.578, 23.354], [1.973, 4.73, 21.344], [1.974, 8.726, 22.928], [2.663, 9.695, 15.467], [3.945, 8.551, 19.669], [0.223, 6.14, 21.826], [5.474, 8.726, 22.929], [0.222, 0.89, 21.827], [1.973, 7.256, 21.536], [3.724, 10.02, 23.304], [0.2, 3.278, 18.949], [5.505, 2.259, 17.381], [2.142, 9.59, 19.316], [3.785, 0.642, 19.676], [7.223, 0.89, 21.829], [3.723, 6.141, 21.826], [5.465, 9.841, 19.289], [6.642, 5.623, 11.908], [4.447, 9.762, 15.773], [1.348, 5.314, 17.367], [8.728, 3.143, 16.955], [1.965, 0.435, 17.855], [0.949, 9.622, 15.095], [9.701, 5.728, 12.304], [7.785, 7.467, 14.359], [3.881, 7.138, 18.624], [9.801, 2.056, 14.878], [0.206, 0.554, 15.846], [6.39, 6.541, 13.674], [2.692, 7.868, 16.009], [8.425, 4.688, 16.068], [7.569, 3.277, 19.449], [3.296, 6.12, 16.003], [5.559, 0.084, 14.766], [6.762, 5.106, 16.307], [0.861, 7.959, 15.871]]}, "run_times": ["melt and quench of 2 cells with the learned potential PET-MAD, 64 runs (163 atoms): 2,232 to 5,127 s each on 4 vCPUs (AMD EPYC, Intel Xeon).", "r²SCAN relaxation, 123 runs (163 atoms): 96 to 1,731 s each on 16 vCPUs (AMD EPYC, Intel Xeon).", "HSE06 single point, 3 runs (163 atoms): 412 to 767 s each on 16 vCPUs (AMD EPYC, Intel Xeon)."]}